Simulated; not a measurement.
{"formula": "Ca2MgIn", "space_group": "Fm-3m", "property": "Bader charges", "method": {"name": "r²SCAN, with Bader's analysis of the density", "program": "our DFT code", "known_error": "In our tests on over 100 crystals, our DFT code's and VASP's mean charges of an element differed by 0.01 e in the median, and by about 0.3 e at most, in perchlorates, where our DFT code's match a calculation with all the electrons."}, "notes": ["A Bader charge is not an oxidation state: in a salt it's usually smaller, and in an alloy it also counts how the atoms share the space.", "Our own script averages the atoms' charges, and gives any maximum of the density on a bond between two like atoms of a non-metal or metalloid to those atoms.", "Electrons between the atoms, as in an electride, count as an atom's unless the density has a maximum there."], "structure": {"cell": {"a": 7.743}, "sites": [["Ca", "8c", 0.25, 0.25, 0.25], ["Mg", "4a", 0, 0, 0], ["In", "4b", 0.5, 0.5, 0.5]], "relaxed_in": "r²SCAN", "starting_structure": "a calculated one from the Materials Project"}, "values": {"mean_charges_e": {"Ca": 1.26, "Mg": -0.35, "In": -2.18}, "mean_basin_volumes_Å3": {"Ca": 16.5, "Mg": 30.9, "In": 52.0}}, "ground_state": {"method": "r²SCAN", "program": "our DFT code", "energy_above_hull_meV_per_atom": 4, "magnetic_order": "none"}, "run_times": {"this_property": ["Our DFT code, r²SCAN single point with Bader charges (4 atoms, 12×12×12 k-mesh): 6 s on 4 vCPUs (AMD EPYC)."]}}